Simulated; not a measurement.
{"formula": "Ba2Mg12Sn7", "space_group": "P-3", "property": "Mössbauer parameters", "of": {"nucleus": "119Sn"}, "method": {"name": "r²SCAN", "program": "dft", "known_error": "In our tests its isomer shifts missed 27 measured ones by 0.12 mm/s on average, and its splittings were typically a quarter off, and too large for tin(II)."}, "notes": ["The parameters are for atoms at rest. Velocities are for the γ ray of 23.87 keV. The splitting has the sign of eQVzz, for the excited level's tabulated quadrupole moment Q of −132 mb (Stone, IAEA, INDC(NDS)-0833, 2021). A site's number counts its element's sites in the structure's order.", "The isomer shift is against CaSnO₃ or SnO₂, from the density at the nucleus by a straight line that is fitted to the measured shifts of 27 sites. How well it ranks similar crystals hasn't been tested.", "Spin–orbit coupling is left out, which can move the gradients at and beside Sn. In our tests it moved some heavy elements' by next to nothing, and Bi's in Bi₂Se₃ by over half.", "Where the asymmetry is near 1, the signs and Vzz's axis say little.", "The remaining notes are on the crystal's structure and ground state.", "With spin–orbit coupling a gap in r²SCAN is usually too narrow, so it needn't be nearer the real one than the gap without."], "caution": "The crystal's structure or ground state is in some doubt; see the notes after the results.", "structure": {"cell": {"a": 11.712, "c": 4.684}, "sites": [["Ba", "2d", "1/3", "2/3", 0.2422], ["Mg", "6g", 0.0508, 0.4279, 0.7499], ["Mg", "6g", 0.1137, 0.2581, 0.2409], ["Sn", "1a", 0, 0, 0], ["Sn", "6g", 0.1157, 0.7039, 0.7438]], "relaxed_in": "r²SCAN", "starting_structure": "a calculated one from the Alexandria database"}, "values": {"sites": {"Sn1": {"isomer_shift_mm_per_s": 1.94, "quadrupole_splitting_mm_per_s": -0.6, "Vzz_1e21_V_per_m2": 7.29, "asymmetry": 0, "Vzz_axis": "along c"}, "Sn2": {"isomer_shift_mm_per_s": 1.8, "quadrupole_splitting_mm_per_s": 0.31, "Vzz_1e21_V_per_m2": -3.36, "asymmetry": 0.87, "Vzz_axis": "at 75° to its shortest bond (to Mg)"}}, "mean_isomer_shift_mm_per_s": 1.82}, "ground_state": {"method": "r²SCAN", "program": "dft", "energy_above_hull_meV_per_atom": 0, "magnetic_order": "none"}, "notes_on_the_results": {"notes": ["By Löwdin's projections, Sn1's valence shell holds 1.73 s and 4.42 p electrons, of which the p orbital along the axis of Vzz holds 1.45 electrons, and the two across it 1.49 each on average; Sn2's valence shell holds 1.63 s and 4.28 p electrons, of which the p orbital along the axis of Vzz holds 1.43 electrons, and the two across it 1.43 each on average. These counts move charge from anions to cations, so they compare only between sites with like neighbours, and to about 0.03 electron. In our tests an imbalance of under 0.2 electron followed the gradient poorly. In a few test crystals an s electron was worth about +3.6 mm/s of shift, and a p electron −0.4.", "The remaining notes are on the crystal's structure and ground state.", "In r²SCAN, a gap as narrow as this crystal's is often half the real one, or less."]}, "run_times": {"this_property": ["r²SCAN single point with electric field gradients (21 atoms, 81 k-points): 11 s on 16 vCPUs (AMD EPYC).", "r²SCAN single point (21 atoms, 81 k-points): 14 s on 16 vCPUs (AMD EPYC).", "Together these used 6.7 vCPU-minutes."]}}